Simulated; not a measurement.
{"formula": "PdPtCuIn", "space_group": "Pmmm", "property": "Bader charges", "method": {"name": "r²SCAN, with Bader's analysis of the density", "program": "our DFT code", "known_error": "In our tests on over 100 crystals, our DFT code's and VASP's mean charges of an element differed by 0.01 e in the median, and by about 0.3 e at most, in perchlorates, where our DFT code's match a calculation with all the electrons."}, "notes": ["A Bader charge is not an oxidation state: in a salt it's usually smaller, and in an alloy it also counts how the atoms share the space.", "Our own script averages the atoms' charges, and gives any maximum of the density on a bond between two like atoms of a non-metal or metalloid to those atoms.", "Electrons between the atoms, as in an electride, count as an atom's unless the density has a maximum there.", "The values leave out spin–orbit coupling."], "values": {"mean_charges_e": {"Pd": -0.35, "Pt": -0.76, "Cu": 0.23, "In": 0.88}, "mean_basin_volumes_Å3": {"Pd": 16.4, "Pt": 19.3, "Cu": 11.7, "In": 14.0}}, "structure": {"cell": {"a": 3.714, "b": 4.037, "c": 4.087}, "sites": [["Pd", "1a", 0, 0, 0], ["Pt", "1g", 0, 0.5, 0.5], ["Cu", "1d", 0.5, 0, 0.5], ["In", "1f", 0.5, 0.5, 0]], "relaxed_in": "r²SCAN", "starting_structure": "a calculated one from the Alexandria database"}, "ground_state": {"method": "r²SCAN", "program": "our DFT code", "energy_above_hull_meV_per_atom": 17, "magnetic_order": "none"}, "notes_on_the_results": {"notes": ["The remaining notes are on the crystal's structure and ground state.", "The crystal lies 17 meV per atom above another structure of this formula, one from OQMD in space group I-4m2."]}, "run_times": {"this_property": ["Our DFT code, r²SCAN single point with Bader charges (4 atoms, 3,432 k-points): 37 s on 4 vCPUs (Intel Xeon)."]}}